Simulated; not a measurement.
{"formula": "Ba2SrAu3", "space_group": "P-3m1", "property": "orbital make-up of the electronic states", "method": {"name": "r²SCAN, with Löwdin's projections of the states", "program": "our DFT code", "known_error": "In our tests on 61 crystals, our DFT code and VASP agreed within 0.05 eV on a centre and 1 point on a share nine times in ten, but another choice of orbitals often changes a share by 10 to 60% of itself, and typically moves a centre by 0.1 eV, or by 0.3 for an early metal's d and 0.7 for a metal's p."}, "notes": ["Our DFT code projects the states on free atoms' orbitals, made orthogonal by Löwdin's method, and our own script averages over energy, so counts and shares are approximate.", "A shell's centre is the mean energy of the middle 80% of its filled states, over all its element's atoms, and its marks are the means around their 10% and 90% points. Its count includes its share of the bonds, so a formally empty shell has one too.", "Energies are from the Fermi level, and states are counted down to −12 eV, or −17 for Ba 5p. A shell may have gaps between its marks, so its centre is a mean and needn't be a level. Weight in a distant band can pull a mark far out, and the centre too.", "Densities of states are of both spins, and are converged to about 5%, except beside narrow peaks and in dips. Those at the Fermi level are averaged over about 0.1 eV, so beside a steep edge they take in its tail.", "The rest of the states lies in shells that aren't named, such as most elements' outer s, or in no orbital, as between the atoms. Most metals' empty p shells aren't projected on, so their neighbours' counts and shares take in part of that weight.", "The empty d shells of Ba and Sr are projected on for the shares, and not for the counts.", "The d shells of Ba and Sr are wide enough to take in part of the neighbours' states, so their weight at the Fermi level can be too high.", "These states are calculated without spin–orbit coupling, which would split Au 5d and Ba 5p."], "values": {"filled_shells": {"Ba 5p": {"electrons_per_atom": 6.0, "centre_eV": -14.18, "lower_mark_eV": -14.6, "upper_mark_eV": -14.0}, "Au 5d": {"electrons_per_atom": 9.9, "centre_eV": -4.57, "lower_mark_eV": -4.9, "upper_mark_eV": -4.1}}, "states_at_the_fermi_level_per_eV_per_atom": 0.72, "mean_states_per_eV_per_atom_in_ranges_from_the_fermi_level": {"−1.5 to 0 eV": 0.33, "−0.3 to 0 eV": 0.68, "0 to 0.3 eV": 0.75, "0 to 1.5 eV": 0.71}, "shares_at_the_fermi_level_percent": {"Ba 5d": 49, "Sr 4d": 16, "Au 5d": 4, "the rest": 31}, "states_at_the_fermi_level_per_eV_per_atom_of_its_element": {"Ba 5d": 1.06, "Sr 4d": 0.71, "Au 5d": 0.052}}, "structure": {"cell": {"a": 5.562, "c": 13.624}, "sites": [["Ba", "1a", 0, 0, 0], ["Ba", "1b", 0, 0, 0.5], ["Ba", "2d", "1/3", "2/3", 0.1698], ["Sr", "2d", "1/3", "2/3", 0.6636], ["Au", "2c", 0, 0, 0.255], ["Au", "2d", "1/3", "2/3", 0.4165], ["Au", "2d", "1/3", "2/3", 0.9106]], "relaxed_in": "r²SCAN", "starting_structure": "a calculated one from the Alexandria database"}, "ground_state": {"method": "r²SCAN", "program": "our DFT code", "energy_above_hull_meV_per_atom": 45, "magnetic_order": "none"}, "notes_on_the_results": {"notes": ["Within 1.5 eV of the Fermi level the density of states, per eV and atom and averaged over about 0.1 eV, is highest (1.17) at the upper end of that range. Within 1.5 eV of the Fermi level it is lowest (0.047) at the lower end of that range."]}, "run_times": {"this_property": ["Our DFT code, r²SCAN single point with density of states, 2 runs (12 atoms, 192 k-points, 980-point k-mesh for the density of states): 27 to 28 s each on 16 vCPUs (AMD EPYC).", "Of these, the runs added for the analysis of the shells (methods run: r²SCAN) used 7.5 vCPU-minutes.", "Of these, the runs added for the analysis of the Fermi level (methods run: r²SCAN) used 7.2 vCPU-minutes.", "A calculation may also rest on runs that weren't added for it."]}}